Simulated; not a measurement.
{"formula": "Rb4PbGe3Br12", "space_group": "Im-3m", "property": "relaxed structure and formation energy", "method": {"name": "r²SCAN+rVV10", "program": "our DFT code"}, "notes": ["A learned potential took the relaxation's first steps, and DFT finished it. No distortion of lower symmetry was looked for, except any that an order of spins or orbitals brings, so the crystal may be unstable against one.", "The values with spin–orbit coupling rest on a further run, with no atom moved. All the others leave it out. In our tests on six compounds, our DFT code and VASP differed by 0.01 eV per atom on average in the coupling's effect on the formation energy.", "The hull is built from a list of measured and predicted phases of these elements, in the same method. Most of those were relaxed by a learned potential and then loosely by DFT, which in a few left the potential's cell as it was.", "Without spin–orbit coupling, which lowers free atoms of Tl, Pb, Bi and Po, the cohesive energy is too high.", "A label such as Br1 counts that element's sites, in the structure's order.", "The formation energy is relative to bcc Rb, fcc Pb, diamond Ge and solid Br₂.", "Our list of phases has no other structure of this formula, so none was compared.", "Its two gaps alone don't show whether spin–orbit coupling has inverted the bands.", "Without spin–orbit coupling, the gap in r²SCAN+rVV10 of a compound of Pb, Bi or Po can be far wider than the real one, as it is in PbTe and Bi₂Te₃.", "With spin–orbit coupling a gap in r²SCAN+rVV10 is usually too narrow, unless the bands are inverted, so it needn't be nearer the real one than the gap without."], "caution": "Some of these results are doubtful; see the notes after them.", "values": {"formation_energy_eV_per_atom": -1.207, "energy_above_hull_meV_per_atom": 51, "cohesive_energy_eV_per_atom": 3.03, "band_gap_eV": 0.78, "density_g_per_cm3": 4.16, "volume_Å3_per_atom": 34.42, "magnetic_order": "none", "formation_energy_with_spin_orbit_eV_per_atom": -1.193, "band_gap_with_spin_orbit_eV": 0.34, "dimensions_of_bonding": 3, "is_polar": false, "nearest_neighbours_Å": {"Ge–Br": 2.68, "Pb–Br": 2.89, "Rb–Br": 3.93}, "neighbours": {"Rb": "12 Br at 3.93 Å [RbBr₁₂ cuboctahedron]", "Pb": "6 Br at 2.89 Å [PbBr₆ octahedron]", "Ge": "6 Br (2 at 2.68 and 4 at 2.78 Å) [GeBr₆ octahedron]", "Br1": "2 Ge at 2.78 Å (180° apart) and 4 Rb at 3.93 Å", "Br2": "1 Ge at 2.68 Å, 1 Pb at 2.89 Å (Ge–Br–Pb 180°) and 4 Rb at 3.93 Å"}, "lowest_mixture_of_other_formulas": [{"formula": "RbGeBr3", "space_group": "P2_12_12_1", "share_of_atoms": 0.5, "formation_energy_eV_per_atom": -1.19, "structure_is_by_analogy": true}, {"formula": "Rb3Ge2Br7", "space_group": "P2_1/c", "share_of_atoms": 0.3, "formation_energy_eV_per_atom": -1.329, "structure_is_from": "the Materials Project"}, {"formula": "RbPb2Br5", "space_group": "I4/mcm", "share_of_atoms": 0.2, "formation_energy_eV_per_atom": -1.324, "structure_is_from": "the Materials Project"}], "energy_above_that_mixture_meV_per_atom": 51}, "structure": {"cell": {"a": 11.125}, "sites": [["Rb", "8c", 0.25, 0.25, 0.25], ["Pb", "2a", 0, 0, 0], ["Ge", "6b", 0, 0.5, 0.5], ["Br", "12d", 0.25, 0, 0.5], ["Br", "12e", 0.2594, 0, 0]], "relaxed_in": "r²SCAN+rVV10", "before_relaxation": {"source": "a calculated one from the Alexandria database", "space_group": "Im-3m", "cell": {"a": 11.337}, "sites": [["Rb", "8c", 0.25, 0.25, 0.25], ["Pb", "2a", 0, 0, 0], ["Ge", "6b", 0, 0.5, 0.5], ["Br", "12d", 0.25, 0, 0.5], ["Br", "12e", 0.2596, 0, 0]]}}, "notes_on_the_results": {"notes": ["Through its 6 Br, Pb shares corners with 6 Ge. Through its 6 Br, Ge shares corners with 2 Pb and 4 Ge (Ge–Br–Ge 180°). That count leaves out Rb.", "The RbGeBr₃ in the mixture lies 4 meV per atom below a measured form, which is in space group Pna2_1 (COD 1541040).", "No moments survive from a start with parallel spins.", "Whether the band gap is direct is left open, since the calculated cell is nearly 4 copies of a smaller one, whose bands it folds together."], "on_the_method": {"known_error": "On compounds with a large volume per atom in our tests, it missed measured formation enthalpies by 0.06 eV per atom and volumes by 1.7% on average. Its competing phases and elements may have used any of our builds. Put on one zero, their energies agreed within 0.13 meV per atom in nine of ten, but about one magnetic run in fifty ended in another state."}}, "run_times": {"relaxation_and_ground_state": ["The learned potential PET-MAD, first guess at the structure, which DFT may not use (20 atoms): 18 s on 4 vCPUs (Intel Xeon).", "Our DFT code, r²SCAN+rVV10 single point, 2 runs (20 atoms, 3×3×3 k-mesh): 24 s and 31 s (spin-polarised) on 4 vCPUs (Intel Xeon).", "Our DFT code, r²SCAN+rVV10 relaxation, 2 runs (20 atoms): 12 s (3×3×3 k-mesh, 5 steps) and 12 s (4×4×4 k-mesh, 3 steps) on 16 vCPUs (Intel Xeon).", "Our DFT code, r²SCAN+rVV10 single point with band energies (20 atoms, 32 k-points, bands at 19 k-points): 7 s on 16 vCPUs (Intel Xeon).", "Our DFT code, r²SCAN+rVV10 single point with band energies (20 atoms, 32 k-points, bands at 2 k-points): 21 s on 4 vCPUs (Intel Xeon).", "Our DFT code, r²SCAN+rVV10+SOC single point with band energies, 2 runs (20 atoms, 3×3×3 k-mesh): 27 s (bands at 5 k-points) and 27 s (with a search for the band edges over many further k-points) on 16 vCPUs (Intel Xeon).", "Together these used 29 vCPU-minutes."]}}